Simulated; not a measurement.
{"series": "SiIOCH3*, on the clean faces of conductors", "what_changes": "the face", "about": "These values are gathered from the members' own records, and the series may have further members that aren't given here. A pair of members is compared in the methods that have both. The methods disagree on it if two put it in opposite orders, each by more than any stated margin, and it's otherwise too close to tell if one is within that margin. Signs are counted likewise. A percentage is null where the mean size is within the margin. Agreement between methods doesn't show that they're right.", "quantities": [{"quantity": "the energy of CH4(g) + H2O(g) + SiH4(g) + HI(g) → SiIOCH3* + 4 H2(g), in eV", "methods_and_checks": ["Plane-wave PAW DFT. rev-vdW-DF2 made the structures and vibrations, from starts that learned potentials proposed, and r²SCAN+rVV10, optB88-vdW and RPBE are single points on those structures. optB88-vdW is close kin to rev-vdW-DF2, so their agreement shows little, and RPBE has no dispersion, so it binds large fragments too weakly. A star marks what is adsorbed. Each fragment is alone in its cell on a clean face, where a film that grows is crowded and rough. Energies are electronic, with no zero-point energy unless they say so. Against 9 binding energies of H, O and small molecules on Ru, Rh and Ir, derived from measurements, the mean absolute error was 0.33 eV (29% of the mean size) in rev-vdW-DF2, 0.49 (43%) in r²SCAN+rVV10, 0.33 (29%) in optB88-vdW and 0.29 (25%) in RPBE. In rev-vdW-DF2, all of them were too strong. RPBE's error is mostly that of NH₃ and two alkanes, which it binds too weakly or not at all. In rev-vdW-DF2, 7 differences between them of over 0.2 eV (0.61 on average) were 25% off, and 100% had the right sign. So rev-vdW-DF2 missed our pass mark (0.2 eV and 25%, with differences under 50% off and 85% right in sign). Trends between faces are barely tested. No measured case had a halogen, a precursor or a large ligand, or was on Mo or a compound."], "members": [{"member": "HfSi(210)", "rev-vdW-DF2": -1.99, "r²SCAN+rVV10": -1.83, "optB88-vdW": -2.05, "RPBE": -0.5}, {"member": "NbSi₂(10-12)", "note": "It moves an atom of the slab by 1.08 Å, so it doesn't simply lie on the face as that was cut. In DFT 2 of its 5 starts didn't stay whole, and the lowest of those became SiOCH3* + I*, so this minimum may be a high and short-lived one, whose energy is no guide to how strongly the face binds it.", "rev-vdW-DF2": -1.35, "r²SCAN+rVV10": -1.23, "optB88-vdW": -1.38, "RPBE": 0.08}, {"member": "TaSi₂(10-12)", "note": "It has a pose 0.47 eV lower in rev-vdW-DF2 that counts as broken, though its Si–I distance is only 3.41 Å, so its energy depends on where a bond is taken to end. In DFT 2 of its 6 starts didn't stay whole, and the lowest of those became SiOCH3* + I*, so this minimum may be a high and short-lived one, whose energy is no guide to how strongly the face binds it.", "rev-vdW-DF2": -1.36, "r²SCAN+rVV10": -1.28, "optB88-vdW": -1.33, "RPBE": 0.03}, {"member": "ZrSi₂(021)", "rev-vdW-DF2": -1.51, "r²SCAN+rVV10": -1.54, "optB88-vdW": -1.55, "RPBE": -0.4}], "agreement": {"margin": 0.05, "all methods but RPBE": {"on_each_member's_sign": {"agree": 4, "disagree": 0}, "on_each_pair's_order": {"agree": 5, "disagree": 0, "too_close_to_tell": 1}}, "all methods": {"on_each_member's_sign": {"agree": 2, "disagree": 1, "too_close_to_tell": 1}, "on_each_pair's_order": {"agree": 5, "disagree": 0, "too_close_to_tell": 1}}, "r²SCAN+rVV10 against rev-vdW-DF2": {"on_each_member's_sign": {"agree": 4, "disagree": 0}, "on_each_pair's_order": {"agree": 5, "disagree": 0, "too_close_to_tell": 1}, "mean_difference": 0.0825, "mean_absolute_difference_as_percent_of_the_mean_size": 6.3, "mean_absolute_difference_in_changes_between_members_as_percent_of_their_mean_size": 29.5}, "optB88-vdW against rev-vdW-DF2": {"on_each_member's_sign": {"agree": 4, "disagree": 0}, "on_each_pair's_order": {"agree": 5, "disagree": 0, "too_close_to_tell": 1}, "mean_difference": -0.025, "mean_absolute_difference_as_percent_of_the_mean_size": 2.6, "mean_absolute_difference_in_changes_between_members_as_percent_of_their_mean_size": 13.5}, "RPBE against rev-vdW-DF2": {"on_each_member's_sign": {"agree": 2, "disagree": 1, "too_close_to_tell": 1}, "on_each_pair's_order": {"agree": 5, "disagree": 0, "too_close_to_tell": 1}, "mean_difference": 1.35, "mean_absolute_difference_as_percent_of_the_mean_size": 87.3, "mean_absolute_difference_in_changes_between_members_as_percent_of_their_mean_size": 57.0}}}]}